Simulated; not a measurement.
{"molecule": "1,4-C6H4(NH2)2", "what": "The cross section and rate for the ionisation of 1,4-diaminobenzene by electrons, with its polarisability, in the gas", "formula": "C6H8N2", "smiles": "Nc1ccc(N)cc1", "about": "Each species is calculated as one molecule in vacuum, in its lowest form found. Molecules are chosen to fill series, and some have never been made.", "series": ["The ions of the anilines 4-XC6H4NH2, in the gas"], "method": {"structure": "The lowest form found of the neutral, a singlet, from starts that the learned potential OrbMol-v2 proposed. It was relaxed in ωB97X-D3(BJ), in PySCF.", "cross_section": "The binary-encounter-Bethe (BEB) model of Kim and Rudd (Phys. Rev. A 50, 3954), a formula with no fitted constant, on the binding and kinetic energies of Hartree–Fock orbitals from PySCF 2.15.1. Those are in def2-TZVP. The level with the largest share (99%) of the orbital that ωB97X-D3(BJ)'s ion lacks is moved to ωB97M-V's vertical ionisation energy, as is any that lies above that, and the others keep Hartree–Fock's energies, which are often too deep. The rates depend strongly on those levels, so they're rougher than the peak. It's the total over all the ions that a collision gives, but leaves out excitation followed by autoionisation. Orbitals of like energies are listed together.", "on_G₀W₀'s_levels": "The same sum, on ωB97X-D3(BJ)'s orbitals in that basis, with their binding energies from PySCF's G₀W₀ (density-fitted, by analytic continuation), and with no level moved. Each estimates a band of the photoelectron spectrum, without spin–orbit coupling, though beyond about 20 eV a real band often breaks up into satellites. Levels that DFT puts deeper than 40 eV only keep DFT's energies, and are marked so. A level's make-up is Löwdin's, in the free atoms' orbitals.", "dipole_and_polarisability": "ωB97M-V without its VV10 term, in PySCF, with all electrons in x2c-TZVPPall and diffuse functions. The polarisability is the electronic part alone, from the dipole in small static fields."}, "checks_against_measurements": ["On 13 measured peak cross sections of main-group molecules (etchants, CO2 and halides of Si, Ga, Ge and Sn), BEB on Hartree–Fock's levels is off by a mean of 1.54 Å² (20.6%), and it misses the limits that were set beforehand (20% in values, 50% in their differences, and 85% of those with the right sign). Its mean signed error is -9.8%, and its largest is 3.71 Å². Its differences between related molecules are 38% off, and 10 of the 11 that are clearly not zero have the right sign. On those 13, BEB on G₀W₀'s levels is off by 22.7%, and misses the limits too. On 7 more (alcohols, oxides of nitrogen and C2H2), which are too few to judge, the two are off by 12.5% and 20.6%, or 16.1% and 19.5% with a rough value for SiMe4.", "The rates, and the cross sections away from the peak, aren't checked.", "On 240 measured photoelectron bands up to 20 eV, of 50 small closed-shell molecules with no metal (matched in order), G₀W₀ is off by a mean of 0.24 eV (1.6%) and at most 1.0 eV, which passes the limit of 3% that was set beforehand. On 58 measured first bands of closed shells, many with heavy atoms, G₀W₀ is off by a mean of 0.15 eV (1.3%) and at most 0.5 eV, which passes the limit of 3% that was set beforehand. Radicals' aren't checked.", "On 16 measured polarisabilities (of hydrides, halides, three metallocenes and OsO4), ωB97M-V is off by a mean of 0.31 Å³ (3.6%), which passes the limit of 6% that was set beforehand, as do its trends. Its mean signed error is -2.2%, and its largest is 0.93 Å³. Its differences between related molecules are 11% off, and 23 of the 23 that are clearly not zero have the right sign."], "vertical_ionisation_energy_eV": {"ωB97M-V": 7.13, "PBE0-D3(BJ)": 7.01, "r²SCAN-D4": 6.89, "B2GP-PLYP-D3(BJ)": 7.13, "CCSD(T)": 7.26}, "Hartree–Fock_orbitals_[binding_eV,kinetic_eV,electrons]": [[7.2, 37.3, 2, "moved to the ionisation energy"], [9.1, 28.0, 2], [11.1, 38.7, 2], [13.2, 37.9, 4], [14.6, 28.9, 2], [14.6, 42.1, 2], [15.6, 37.1, 4], [16.2, 35.5, 2], [17.6, 37.8, 2], [18.0, 41.6, 2], [18.9, 31.4, 2], [19.0, 35.1, 2], [21.8, 41.7, 2], [22.7, 37.2, 2], [26.1, 46.7, 2], [27.4, 41.8, 2], [29.9, 43.6, 2], [32.9, 47.2, 4], [305.8, 435.9, 12], [423.2, 601.8, 4]], "BEB_cross_section_Å²": {"8 eV": 0.232, "10 eV": 0.929, "12 eV": 1.84, "15 eV": 3.38, "20 eV": 6.65, "30 eV": 11.8, "50 eV": 16.4, "70 eV": 17.4, "100 eV": 17.0, "200 eV": 13.6, "500 eV": 8.0, "1000 eV": 4.86}, "its_peak": {"eV": 76, "Å²": 17.4}, "BEB_rate_coefficient_for_Maxwellian_electrons_m³_per_s": {"kT = 2 eV": {"value": 1.1e-15, "with_the_methods'_highest_and_lowest_ionisation_energies": [1e-15, 1.2e-15]}, "kT = 3 eV": {"value": 5.7e-15, "with_the_methods'_highest_and_lowest_ionisation_energies": [5.5e-15, 6.2e-15]}, "kT = 5 eV": {"value": 2.8e-14, "with_the_methods'_highest_and_lowest_ionisation_energies": [2.8e-14, 2.9e-14]}, "kT = 10 eV": {"value": 1.3e-13, "with_the_methods'_highest_and_lowest_ionisation_energies": [1.3e-13, 1.3e-13]}}, "on_G₀W₀'s_levels": {"G₀W₀_levels_[binding_eV,kinetic_eV,electrons,make-up]": [[7.2, 41.2, 2, "58% C 2p, 38% N 2p"], [9.0, 29.9, 2, "98% C 2p"], [10.0, 41.3, 2, "70% N 2p, 25% C 2p"], [11.9, 37.5, 2, "50% N 2p, 46% C 2p"], [12.0, 38.4, 2, "66% C 2p, 31% H 1s"], [13.1, 28.5, 2, "77% C 2p"], [13.2, 42.9, 2, "62% C 2p, 21% N 2p"], [14.2, 37.9, 4, "67% C 2p, 20% H 1s"], [14.8, 35.7, 2, "58% C 2p, 26% H 1s"], [16.4, 39.1, 2, "56% N 2p, 33% H 1s"], [16.4, 43.2, 2, "41% N 2p, 24% C 2p"], [17.2, 31.8, 2, "48% C 2p, 23% N 2p"], [17.4, 35.7, 2, "44% N 2p, 32% C 2p"], [19.2, 42.5, 2, "39% C 2p, 23% C 2s"], [20.0, 37.4, 2, "50% C 2p, 25% C 2s"], [22.5, 47.8, 2, "41% C 2s, 26% C 2p"], [23.3, 42.5, 2, "58% C 2s, 27% C 2p"], [25.5, 44.2, 2, "40% C 2s, 28% C 2p"], [28.2, 48.1, 4, "42% N 2s, 27% C 2s"], [279.7, 435.4, 12, "99% C 1s", "DFT's"], [392.0, 601.3, 4, "100% N 1s", "DFT's"]], "BEB_cross_section_Å²": {"8 eV": 0.2, "10 eV": 0.87, "12 eV": 1.9, "15 eV": 3.99, "20 eV": 7.99, "30 eV": 13.9, "50 eV": 18.8, "70 eV": 19.8, "100 eV": 19.2, "200 eV": 15.2, "500 eV": 8.89, "1000 eV": 5.38}, "its_peak": {"eV": 72, "Å²": 19.8}, "BEB_rate_coefficient_for_Maxwellian_electrons_m³_per_s": {"kT = 2 eV": 1.1e-15, "kT = 3 eV": 6.3e-15, "kT = 5 eV": 3.3e-14, "kT = 10 eV": 1.5e-13}, "agreement": "Its first level, at 7.18 eV, is 1% above ωB97M-V's vertical ionisation energy. Its peak is 14% above that on Hartree–Fock's levels, and its rate at kT = 3 eV is 11% above theirs."}, "in_ωB97M-V": {"dipole_moment_D": 0.0, "mean_polarisability_Å³": 13.7}, "atoms_in_ωB97X-D3(BJ)_Å": "N 0.000 0.000 0.000; C -1.384 -0.052 0.268; C -2.162 -1.133 -0.163; C -3.539 -1.159 0.053; C -4.187 -0.101 0.703; N -5.571 -0.153 0.972; C -3.409 0.981 1.134; C -2.032 1.006 0.919; H 0.430 -0.908 -0.096; H 0.520 0.570 0.651; H -1.682 -1.971 -0.680; H -4.121 -2.020 -0.289; H -6.090 -0.723 0.321; H -6.001 0.755 1.068; H -3.888 1.818 1.651; H -1.449 1.867 1.260", "run_times": ["ωB97X-D3(BJ) relaxations of a neutral species, with its vibrations, and its single points in four functionals and with spin–orbit coupling, and its ions at that structure, its Hartree–Fock orbitals and its dipole in small fields, in PySCF (16 atoms): 351 s on 8 vCPUs (AMD EPYC).", "ωB97X-D3(BJ) single points of a neutral and its cation, with the neutral's Hartree–Fock orbitals and G0W0 levels, in PySCF (16 atoms): 85 s on 8 vCPUs (AMD EPYC)."]}